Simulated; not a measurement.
{"formula": "Ba6Mg11F34", "space_group": "P-1", "property": "refractive index and optical absorption", "method": {"name": "r²SCAN by independent particles, moved to HSE06's gap, without excitons, local fields, phonons or spin–orbit coupling", "program": "dft", "known_error": "In our tests on 54 crystals with direct gaps over 1.2 eV, it missed the refractive index measured below the gap by 3% on average, while Abbe numbers were about a quarter too high, and absorption near the edge was often only half the measured."}, "notes": ["The onsets rest on HSE06's gap, which is too narrow in such halides, and leave out excitons, which lower a real edge and so take back part of that error. In our tests on five, that gap lay from 1.5 eV under the measured edge of absorption to 0.3 above it.", "The remaining notes are on the crystal's structure and ground state.", "The gap of a halide in r²SCAN is typically 25 to 35% too narrow, by our tests."], "values": {"refractive_index_at_long_wavelengths": 1.46, "electronic_permittivity": 2.13, "refractive_index_at_589_nm": 1.47, "birefringence_at_long_wavelengths": 0.007, "birefringence_at_589_nm": 0.008, "abbe_number": 110, "onset_of_direct_absorption_at_1_per_μm_eV": 9.62, "onset_above_band_gap_eV": 0.58, "onset_of_direct_absorption_at_10_per_μm_eV": 10.33, "direct_absorption_at_589_nm_per_μm": 0, "efficiency_of_an_ideal_solar_cell_0.5_μm_thick_by_direct_absorption_percent": 0.0}, "structure": {"cell": {"a": 7.495, "b": 9.895, "c": 10.016, "alpha": 81.48, "beta": 72.27, "gamma": 71.82}, "sites": [["Ba", "2i", 0.212, 0.6358, 0.8444], ["Ba", "2i", 0.3257, 0.3454, 0.5314], ["Ba", "2i", 0.3615, 0.0959, 0.2305], ["Mg", "1a", 0, 0, 0], ["Mg", "2i", 0.1071, 0.7504, 0.5103], ["Mg", "2i", 0.1836, 0.4877, 0.2076], ["Mg", "2i", 0.1905, 0.0043, 0.6848], ["Mg", "2i", 0.2696, 0.2549, 0.8918], ["Mg", "2i", 0.3036, 0.7525, 0.1997], ["F", "2i", 0.0512, 0.371, 0.3601], ["F", "2i", 0.0554, 0.8641, 0.6704], ["F", "2i", 0.0603, 0.8926, 0.174], ["F", "2i", 0.0729, 0.4016, 0.8172], ["F", "2i", 0.1164, 0.1445, 0.0257], ["F", "2i", 0.1424, 0.1367, 0.5258], ["F", "2i", 0.156, 0.6266, 0.3492], ["F", "2i", 0.1999, 0.3719, 0.0569], ["F", "2i", 0.2401, 0.8968, 0.8666], ["F", "2i", 0.2648, 0.8539, 0.3647], ["F", "2i", 0.3072, 0.62, 0.0754], ["F", "2i", 0.3209, 0.1349, 0.7346], ["F", "2i", 0.3283, 0.6127, 0.5662], ["F", "2i", 0.42, 0.3602, 0.245], ["F", "2i", 0.4429, 0.3681, 0.7693], ["F", "2i", 0.4443, 0.882, 0.5967], ["F", "2i", 0.4785, 0.8619, 0.0719]], "relaxed_in": "r²SCAN", "starting_structure": "a measured one from the Crystallography Open Database"}, "ground_state": {"method": "r²SCAN", "program": "dft", "energy_above_hull_meV_per_atom": 2, "magnetic_order": "none"}, "notes_on_the_results": {"notes": ["Every transition is moved up by 1.30 eV, which makes the least direct gap 9.05 eV, as in HSE06. That is also its band gap, to within 0.02 eV.", "The transition across r²SCAN's least direct gap, at Γ, is weak: its Kane energy 2|p|²/m is 0.30 eV, as a mean over polarisations. The first transition at that point whose mean Kane energy is 1 eV or more lies 0.61 eV higher.", "Direct absorption that is under 1 per μm, but can still matter in a thick piece, begins at the least direct gap of 9.05 eV.", "Some polarisation reaches 1 per μm at 9.48 eV, and at 9.66 eV all of them do, a spread of 0.18 eV. The first polarisation lies at 49° from b and the last at 41° from a, 57° apart.", "Up to 16 eV, the mean ε₂, smoothed, has a peak of 2.6 at 12.0 eV."]}, "run_times": {"this_property": ["HSE06 single point with band energies (51 atoms, 12 k-points, bands at 6 k-points): 55 s on 32 vCPUs (AMD EPYC).", "r²SCAN single point with independent-particle optics, 2 runs (51 atoms, 36 k-points): 47 s (1 k-point for the optics, 148 empty bands) and 32 min (206 empty bands) on 16 vCPUs (AMD EPYC).", "Together these used 9.3 vCPU-hours."]}}